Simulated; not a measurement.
{"material": "amorphous SiO₂/largely crystalline HfO₂ with an oxide layer of 50% La and 50% Pr", "family": "dipole layers between amorphous silica and largely crystalline hafnia", "design": {"dopant": "Pr", "codopant": "La", "share": 50}, "added_cations_1e14_per_cm2": {"La": 3.63, "Pr": 3.63}, "method": "Learned potentials made this structure. NEP89 quenched the two films, and PET-MAD relaxed them, and then, with every mass set to 25 u, melted the middle of the stack at 5000 K, held it at 3200 K for 4.5 ps, cooled it to 1400 K in 9 ps and then to 100 K, and relaxed it. r²SCAN in our DFT code at 500 eV (PAW, Γ point, dipole correction) then relaxed it for up to 12 steps, towards 0.12 eV/Å. Atoms tagged 0 stayed where the potentials put them, and those tagged 2 moved as one body. The undoped stacks' and crystalline oxides' values were calculated beforehand in our DFT code, with the same PAW files. A threshold shift is the vacuum step of a blank, which is the same stack with a layer of HfO₂, less this stack's. The learned potential is poor for open 4f shells, so it melted La in place of Pr, and only the DFT relaxation tells the two apart. There Pr is trivalent, with its 4f electrons held in the core, so their levels are left out of the gap.", "check_against_measurements": "This method missed its check: for six elements, differences between mean shifts were 0.32 V off, where 0.25 was allowed and predicting no change gives 0.44. That supports a large change's direction, and not its size. The other quantities are unchecked. No measured shift was compared for Pr.", "limits": "There is no silicon channel, gate metal or fixed charge, and the layer was put at the interface by hand. The potentials have no explicit long-range electrostatics. PET-MAD's energies favour large dipoles more than r²SCAN's do, so it probably exaggerates differences between layers. The slab's free faces can set its gap. The melt's height is fixed by an assumed volume for each oxide, which the added thickness mostly repeats.", "note": "This is one small glass. Its step scatters from glass to glass by 0.6 to 1.2 V, depending on the layer, so only the mean of many is a prediction. A state's shares are as our DFT code divides it among the atoms, and another division would give other shares.", "caution": "Some of these results are doubtful; see the notes after them.", "zero_of_the_shifts": "The blank only adds HfO₂ to HfO₂, which should shift nothing, yet its vacuum step lies 0.26 ± 0.05 V from that of the stack with no layer, for an unknown cause. So the zero of these shifts is unsure by about that much, and those from the blank were mostly more negative than the measured ones.", "threshold_shift_of_all_cells_V": {"mean": -0.665, "standard_error": 0.074, "cells": 126, "mean_from_the_stack_with_no_layer": -0.4}, "r2SCAN": {"vacuum_step_hafnia_less_silica_eV": -0.331, "slab_gap_eV": 4.231, "highest_filled_state_shares": {"O": 0.94, "Si": 0.0, "Hf": 0.03, "Pr": 0.0, "La": 0.02}, "lowest_empty_state_shares": {"O": 0.65, "Si": 0.19, "Hf": 0.04, "Pr": 0.11, "La": 0.01}, "threshold_shift_V": -1.593, "largest_force_left_eV_per_angstrom": 0.054, "dopants": {"La": {"effective_coordination_number": 5.37, "oxygen_bond_angstrom": 2.401, "share_of_its_oxygens_on_Si": 0.47, "share_of_its_oxygens_on_Hf": 0.58}, "Pr": {"effective_coordination_number": 5.08, "oxygen_bond_angstrom": 2.411, "share_of_its_oxygens_on_Si": 0.37, "share_of_its_oxygens_on_Hf": 0.58}}, "Si_O_Si_bridges": 42, "oxygens_on_one_Si": 12, "O_O_bonds": 0}, "structure_from_the_learned_potentials": {"cell_angstrom": [10.5, 10.5, 29.0], "elements": "O O O O O Si O Si O O O O Si O Si O Si O Si O O O O Si O Si Si Si O Si O O O Si O Si Si O Si Si O O Si O O Si O Si O O O O O O O Si Si O O O O Si O O O O O O Si O O Si O O O O Hf O Hf Hf Hf Hf O O O O O O O Hf O O O O O O Hf O Hf Hf O O O O O O Hf O O O O Hf O Hf O O O Hf O Hf O O O O Hf O O O O O Hf Hf Hf O O Hf Hf O O Hf O Hf Hf Hf Pr O Pr O O Pr O La O O Pr O La La O O La O O O", "tags": "11101000101010011001111111101001000111111101001000110011101000000100001011211122222121222121112122121111212211212121222222112212221211111211211211111111111111111111", "positions_angstrom": [[4.952, 0.426, 10.826], [2.604, 7.444, 9.512], [7.272, 8.202, 11.358], [7.817, 4.798, 7.821], [0.604, 4.948, 18.636], [1.522, 1.25, 6.07], [5.402, 3.393, 7.564], [4.64, 0.647, 6.201], [8.045, 3.223, 10.831], [2.52, 8.545, 5.25], [3.927, 4.866, 9.537], [1.077, 5.396, 6.55], [4.845, 10.374, 9.252], [9.558, 6.74, 7.782], [8.636, 4.002, 6.664], [9.183, 1.332, 9.175], [3.588, 6.327, 10.237], [3.071, 0.876, 5.956], [10.462, 2.067, 8.423], [8.453, 3.508, 15.532], [4.448, 1.572, 13.172], [7.463, 6.998, 9.101], [5.911, 9.147, 9.226], [9.919, 8.383, 13.6], [10.038, 1.747, 11.719], [3.056, 5.594, 13.144], [7.781, 0.271, 12.808], [1.106, 8.886, 5.967], [8.869, 7.79, 14.675], [4.436, 5.568, 5.569], [0.708, 10.421, 5.507], [0.856, 2.532, 9.71], [4.964, 9.688, 5.567], [10.241, 6.297, 6.362], [1.336, 2.779, 5.464], [2.981, 2.334, 13.294], [6.41, 7.807, 10.062], [7.869, 0.492, 11.155], [4.789, 0.101, 12.448], [8.74, 1.798, 10.705], [2.802, 5.829, 11.555], [9.193, 5.409, 10.186], [2.011, 4.146, 6.097], [4.185, 6.741, 13.487], [1.316, 8.785, 7.594], [4.153, 4.334, 8.048], [0.833, 10.398, 10.574], [5.995, 3.208, 6.039], [0.04, 7.7, 5.584], [4.352, 5.691, 7.189], [5.049, 7.003, 10.479], [3.359, 3.96, 13.412], [7.597, 3.036, 5.934], [9.241, 5.176, 5.695], [3.23, 10.06, 9.253], [0.983, 1.447, 10.955], [8.606, 4.635, 11.59], [9.753, 3.099, 7.405], [2.161, 1.985, 11.927], [5.626, 4.54, 5.174], [3.855, 8.33, 7.489], [4.02, 8.399, 5.859], [4.667, 7.1, 5.123], [5.421, 1.825, 5.435], [1.115, 1.322, 7.615], [9.053, 9.772, 13.062], [2.792, 3.655, 7.45], [5.012, 0.698, 7.785], [2.661, 8.774, 8.511], [3.067, 4.83, 5.055], [9.822, 4.35, 12.562], [8.626, 5.834, 8.75], [2.116, 1.811, 14.538], [9.638, 8.678, 19.252], [2.297, 2.122, 23.944], [3.278, 7.189, 16.123], [4.007, 4.741, 19.704], [1.132, 10.009, 17.664], [7.547, 8.519, 23.517], [2.295, 5.933, 22.422], [0.546, 8.52, 23.52], [0.547, 3.269, 23.519], [7.547, 7.046, 22.129], [7.029, 5.715, 17.974], [0.546, 9.771, 21.935], [7.748, 10.255, 17.831], [0.547, 1.798, 22.129], [5.798, 7.374, 23.943], [0.547, 4.521, 21.937], [0.608, 6.864, 19.535], [9.294, 9.813, 23.89], [0.48, 1.75, 18.639], [2.291, 5.945, 20.336], [5.882, 5.47, 15.296], [9.296, 2.122, 23.943], [6.438, 8.285, 19.824], [4.047, 8.519, 23.52], [7.546, 1.797, 22.129], [1.5, 1.351, 16.569], [5.796, 5.933, 22.421], [3.955, 5.039, 17.695], [2.544, 3.219, 19.818], [5.746, 5.639, 20.362], [9.273, 6.088, 20.29], [2.296, 7.373, 23.945], [9.303, 0.531, 20.337], [5.796, 0.684, 22.419], [9.296, 7.372, 23.945], [5.686, 0.313, 20.242], [6.378, 1.818, 16.282], [4.044, 4.519, 21.938], [2.665, 8.53, 17.607], [7.546, 9.77, 21.933], [3.874, 1.62, 19.317], [4.044, 9.769, 21.936], [4.213, 7.528, 18.559], [2.294, 9.814, 23.893], [2.296, 0.684, 22.42], [0.547, 7.047, 22.13], [9.296, 0.684, 22.418], [5.796, 2.123, 23.944], [5.796, 4.565, 23.895], [6.02, 8.132, 15.996], [1.876, 8.53, 19.669], [7.546, 3.269, 23.52], [4.047, 1.797, 22.13], [2.348, 0.619, 20.358], [4.046, 7.046, 22.133], [7.544, 4.52, 21.936], [2.293, 4.564, 23.896], [7.634, 5.05, 19.717], [9.297, 5.933, 22.42], [7.813, 9.688, 19.746], [3.788, 9.473, 13.007], [5.155, 3.106, 19.464], [5.421, 6.437, 16.99], [4.626, 8.92, 20.027], [9.296, 4.562, 23.893], [4.043, 10.042, 18.46], [2.815, 8.211, 14.399], [5.797, 9.815, 23.892], [0.482, 3.402, 19.784], [0.635, 10.269, 19.67], [4.046, 3.268, 23.521], [8.525, 2.156, 17.359], [0.803, 8.736, 14.395], [9.534, 8.883, 10.536], [10.0, 0.738, 15.997], [6.273, 10.182, 13.115], [9.6, 9.021, 16.692], [3.266, 1.775, 17.431], [6.43, 3.332, 14.591], [8.834, 3.459, 19.407], [7.355, 5.259, 12.4], [5.407, 10.355, 16.477], [1.886, 6.094, 14.137], [6.615, 7.104, 13.708], [10.08, 2.761, 14.142], [7.934, 1.672, 13.524], [3.064, 9.664, 15.848], [1.898, 5.169, 16.549], [10.198, 7.676, 12.191], [0.752, 3.182, 16.298], [0.95, 7.269, 17.537]]}, "structure_after_r2SCAN": {"cell_angstrom": [10.5, 10.5, 29.0], "elements": "O O O O O Si O Si O O O O Si O Si O Si O Si O O O O Si O Si Si Si O Si O O O Si O Si Si O Si Si O O Si O O Si O Si O O O O O O O Si Si O O O O Si O O O O O O Si O O Si O O O O Hf O Hf Hf Hf Hf O O O O O O O Hf O O O O O O Hf O Hf Hf O O O O O O Hf O O O O Hf O Hf O O O Hf O Hf O O O O Hf O O O O O Hf Hf Hf O O Hf Hf O O Hf O Hf Hf Hf Pr O Pr O O Pr O La O O Pr O La La O O La O O O", "tags": "11101000101010011001111111101001000111111101001000110011101000000100001011211122222121222121112122121111212211212121222222112212221211111211211211111111111111111111", "positions_angstrom": [[5.042, 0.547, 10.722], [2.584, 7.434, 9.464], [7.264, 8.257, 11.286], [7.817, 4.798, 7.821], [0.759, 5.223, 18.43], [1.522, 1.25, 6.07], [5.402, 3.393, 7.564], [4.64, 0.647, 6.201], [8.087, 3.262, 10.787], [2.52, 8.545, 5.25], [3.931, 4.861, 9.529], [1.077, 5.396, 6.55], [4.866, 10.382, 9.225], [9.558, 6.74, 7.782], [8.636, 4.002, 6.664], [9.193, 1.323, 9.153], [3.583, 6.341, 10.184], [3.071, 0.876, 5.956], [10.462, 2.067, 8.423], [8.55, 3.693, 15.374], [4.53, 1.708, 13.042], [7.461, 6.994, 9.071], [5.924, 9.155, 9.166], [10.025, 8.446, 13.515], [10.08, 1.78, 11.678], [3.116, 5.726, 13.051], [7.806, 0.33, 12.763], [1.106, 8.886, 5.967], [9.047, 7.837, 14.635], [4.436, 5.568, 5.569], [0.708, 10.421, 5.507], [0.842, 2.605, 9.674], [4.964, 9.688, 5.567], [10.241, 6.297, 6.362], [1.336, 2.779, 5.464], [3.065, 2.473, 13.163], [6.405, 7.819, 10.005], [7.9, 0.529, 11.112], [4.844, 0.232, 12.332], [8.774, 1.837, 10.678], [2.771, 5.874, 11.481], [9.234, 5.439, 10.156], [2.011, 4.146, 6.097], [4.246, 6.884, 13.309], [1.316, 8.785, 7.594], [4.153, 4.334, 8.048], [0.862, 10.467, 10.5], [5.995, 3.208, 6.039], [0.04, 7.7, 5.584], [4.352, 5.691, 7.189], [5.046, 7.016, 10.391], [3.436, 4.09, 13.316], [7.597, 3.036, 5.934], [9.241, 5.176, 5.695], [3.259, 10.042, 9.262], [1.024, 1.508, 10.904], [8.649, 4.68, 11.544], [9.753, 3.099, 7.405], [2.236, 2.088, 11.807], [5.626, 4.54, 5.174], [3.855, 8.33, 7.489], [4.02, 8.399, 5.859], [4.667, 7.1, 5.123], [5.421, 1.825, 5.435], [1.115, 1.322, 7.615], [9.042, 9.778, 12.987], [2.792, 3.655, 7.45], [5.012, 0.698, 7.785], [2.661, 8.774, 8.511], [3.067, 4.83, 5.055], [9.89, 4.429, 12.48], [8.626, 5.834, 8.75], [2.198, 1.945, 14.392], [9.809, 8.944, 19.008], [2.47, 2.427, 23.672], [3.429, 7.406, 15.922], [4.174, 5.005, 19.47], [1.306, 10.261, 17.43], [7.72, 8.824, 23.245], [2.468, 6.238, 22.15], [0.719, 8.826, 23.248], [0.72, 3.574, 23.247], [7.72, 7.351, 21.857], [7.204, 6.016, 17.729], [0.719, 10.076, 21.663], [7.866, 10.439, 17.578], [0.72, 2.103, 21.858], [5.971, 7.68, 23.671], [0.72, 4.826, 21.665], [0.774, 7.139, 19.3], [9.467, 10.118, 23.619], [0.64, 2.012, 18.431], [2.473, 6.238, 20.074], [5.958, 5.664, 15.124], [9.468, 2.427, 23.671], [6.586, 8.554, 19.636], [4.22, 8.824, 23.249], [7.718, 2.102, 21.857], [1.634, 1.618, 16.431], [5.969, 6.238, 22.149], [4.108, 5.298, 17.482], [2.704, 3.49, 19.586], [5.912, 5.925, 20.097], [9.43, 6.384, 20.028], [2.469, 7.678, 23.674], [9.444, 0.806, 20.058], [5.968, 0.989, 22.147], [9.469, 7.678, 23.673], [5.826, 0.608, 19.979], [6.467, 2.068, 16.168], [4.217, 4.824, 21.666], [2.832, 8.782, 17.372], [7.719, 10.075, 21.662], [4.065, 1.895, 19.079], [4.217, 10.074, 21.664], [4.388, 7.806, 18.323], [2.467, 10.119, 23.622], [2.469, 0.989, 22.148], [0.72, 7.352, 21.858], [9.469, 0.99, 22.146], [5.969, 2.428, 23.672], [5.969, 4.87, 23.624], [6.172, 8.333, 15.743], [2.053, 8.81, 19.432], [7.719, 3.574, 23.248], [4.22, 2.102, 21.859], [2.524, 0.894, 20.094], [4.219, 7.351, 21.861], [7.717, 4.825, 21.664], [2.466, 4.869, 23.624], [7.799, 5.332, 19.459], [9.47, 6.239, 22.149], [7.996, 9.907, 19.501], [3.79, 9.618, 12.765], [5.335, 3.381, 19.228], [5.552, 6.678, 16.794], [4.777, 9.202, 19.789], [9.469, 4.868, 23.621], [4.215, 10.31, 18.202], [2.913, 8.392, 14.207], [5.97, 10.12, 23.621], [0.643, 3.677, 19.574], [0.807, 10.552, 19.433], [4.219, 3.574, 23.249], [8.609, 2.34, 17.215], [0.899, 8.93, 14.254], [9.497, 8.998, 10.51], [10.108, 0.994, 15.848], [6.286, 10.262, 13.054], [9.779, 9.257, 16.508], [3.411, 2.05, 17.21], [6.533, 3.522, 14.449], [9.002, 3.744, 19.154], [7.388, 5.301, 12.329], [5.566, 10.54, 16.278], [1.946, 6.26, 14.021], [6.738, 7.258, 13.607], [10.175, 2.85, 14.056], [7.987, 1.724, 13.47], [3.263, 9.866, 15.598], [2.015, 5.408, 16.367], [10.283, 7.751, 12.102], [0.888, 3.435, 16.105], [1.098, 7.555, 17.311]]}, "notes_on_the_results": {"known_limit": "Where our DFT code holds a lanthanide's 4f shell in the core, it uses pslibrary's PAW files with an added f projector. That projector was set by agreement with VASP, so a repeat in VASP isn't wholly independent. "}, "run_times": ["melt and quench of 2 cells with the learned potential PET-MAD, 64 runs (164 atoms): 2,612 to 6,873 s each on 4 vCPUs (AMD EPYC, Intel Xeon).", "r²SCAN relaxation in our DFT code, 126 runs (164 atoms): 172 to 1,145 s each on 16 vCPUs (AMD EPYC, Intel Xeon).", "HSE06 single point in our DFT code, 4 runs (164 atoms): 485 to 807 s each on 16 vCPUs (AMD EPYC, Intel Xeon)."]}